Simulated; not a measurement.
{"formula": "Hf3Zr2Fe2", "space_group": "C2/m", "property": "relaxed structure and formation energy", "method": {"name": "r²SCAN", "program": "dft", "known_error": "On magnetic metals in our tests, it missed measured formation enthalpies by 0.08 eV per atom and volumes by 2% on average. Its competing phases and elements may have used any of our builds. Put on one zero, their energies agreed within 0.13 meV per atom in nine of ten, but about one magnetic run in fifty ended in another state."}, "notes": ["A learned potential took the relaxation's first steps, and DFT finished it. No distortion of lower symmetry was looked for, except any that an order of spins or orbitals brings, so the crystal may be unstable against one.", "The values with spin–orbit coupling rest on a further run, with no atom moved and the spins started along c. All the others leave it out.", "The hull is built from a list of measured and predicted phases of these elements, in the same method. Most of those were relaxed by a learned potential and then loosely by DFT, which in a few left the potential's cell as it was.", "In our tests the cohesive energies of 22 transition metals missed by 0.4 eV per atom on average, and a compound carries its elements' errors in proportion.", "The states at the Fermi level are averaged over about 0.1 eV.", "A label such as Hf1 counts that element's sites, in the structure's order.", "The formation energy is relative to hcp Hf, ω-Zr (lower in r²SCAN than its usual form) and ferromagnetic bcc Fe.", "Our list of phases has no other structure of this formula, so none was compared.", "r²SCAN puts the magnetic metals Cr, Fe and Co too low in energy beside many of their compounds, so one that has been made can seem unstable, most of all where that element is among its competing phases. In our tests, the formation energies of CoSb, Co₂P, Zr₂Co, HfCo₂, FeGe, FeSi and Cr₃Si lay about 0.1 to 0.2 eV per atom above measured ones, but those of Pt's alloys with Cr or Fe (CrPt₃, FePt, FePt₃ and Fe₃Pt) lay about as far below.", "r²SCAN can give a metal moments that are too large, or that the real one lacks, and can choose the wrong order."], "structure": {"cell": {"a": 10.949, "b": 3.275, "c": 8.273, "beta": 115.11}, "sites": [["Hf", "2a", 0, 0, 0], ["Hf", "4i", 0.1163, 0, 0.4339], ["Zr", "4i", 0.3393, 0, 0.1834], ["Fe", "4i", 0.323, 0, 0.7614]], "relaxed_in": "r²SCAN", "before_relaxation": {"source": "a calculated one from the Alexandria database", "space_group": "C2/m", "cell": {"a": 10.966, "b": 3.267, "c": 8.245, "beta": 114.81}, "sites": [["Hf", "2a", 0, 0, 0], ["Hf", "4i", 0.1171, 0, 0.4347], ["Zr", "4i", 0.3393, 0, 0.1832], ["Fe", "4i", 0.3249, 0, 0.7628]]}}, "values": {"formation_energy_eV_per_atom": -0.027, "energy_above_hull_meV_per_atom": 95, "cohesive_energy_eV_per_atom": 5.71, "band_gap_eV": 0.0, "states_at_fermi_level_per_eV_per_atom": 0.96, "unenhanced_sommerfeld_coefficient_mJ_per_K2_per_mol_of_atoms": 2.26, "density_g_per_cm3": 10.26, "volume_Å3_per_atom": 19.19, "magnetic_order": "antiferromagnetic", "kind_of_order_is_decided_in_this_method": true, "net_moment_μB_per_formula_unit": 0.0, "formation_energy_with_spin_orbit_eV_per_atom": -0.034, "band_gap_with_spin_orbit_eV": 0.0, "states_at_fermi_level_with_spin_orbit_per_eV_per_atom": 0.95, "dimensions_of_bonding": 3, "is_polar": false, "nearest_neighbours_Å": {"Hf–Fe": 2.58, "Zr–Fe": 2.6}, "neighbours": {"Hf1": "4 Fe at 2.66 Å, 6 Zr (4 at 3.22 and 2 at 3.36 Å) and 4 Hf (2 at 3.26 and 2 at 3.28 Å)", "Hf2": "3 Fe (2 at 2.58 and 1 at 2.69 Å), 6 Hf at 3.12 to 3.28 Å and 4 Zr (2 at 3.29 and 2 at 3.41 Å)", "Zr": "2 Fe at 2.60 Å (78° apart), 7 Hf at 3.22 to 3.41 Å and 4 Zr (2 at 3.27 and 2 at 3.28 Å)", "Fe": "5 Hf (2 at 2.58, 2 at 2.66 and 1 at 2.69 Å) and 2 Zr at 2.60 Å"}, "shortest_distances_of_other_pairs_Å": {"Fe–Fe": 3.28}, "lowest_mixture_of_other_formulas": [{"formula": "HfFe2", "space_group": "Fd-3m", "share_of_atoms": 0.429, "formation_energy_eV_per_atom": -0.256, "structure_is_from": "the Materials Project"}, {"formula": "HfZr2", "space_group": "P6/mmm", "share_of_atoms": 0.429, "formation_energy_eV_per_atom": -0.03, "structure_is_from": "OQMD"}, {"formula": "Hf", "share_of_atoms": 0.143}], "energy_above_that_mixture_meV_per_atom": 95}, "run_times": {"relaxation_and_ground_state": ["The learned potential PET-OMat, first guess at the structure, which DFT may not use (7 atoms): 9 s on 4 vCPUs (AMD EPYC).", "r²SCAN single point, 10 runs (7 atoms): from 20 s (288 k-points, light settings) to 79 s (288 k-points, spin-polarised, light settings) on 4 vCPUs, summing to 9.2 min.", "r²SCAN single point, 19 runs (spin-polarised): from 14 s (7 atoms, 336 k-points, light settings) to 2.2 min (14 atoms, 405 k-points) on 16 vCPUs, summing to 15 min.", "r²SCAN relaxation, 5 runs (spin-polarised): from 17 s (7 atoms, 288 k-points, 5 steps) to 88 s (14 atoms, 144 k-points, 6 steps) on 16 vCPUs, summing to 3.6 min.", "r²SCAN single point (14 atoms, 144 k-points, spin-polarised, light settings): 2.0 min on 16 vCPUs (Intel Xeon).", "r²SCAN single point (28 atoms, 84 k-points, spin-polarised, light settings): 22 min on 32 vCPUs (Intel Xeon).", "r²SCAN single point, with its SCF unconverged (28 atoms, 84 k-points, spin-polarised, light settings): 19 min on 16 vCPUs (Intel Xeon).", "r²SCAN single point with band energies (7 atoms, 735 k-points, bands at 463 k-points, spin-polarised): 1.7 min on 16 vCPUs (Intel Xeon).", "r²SCAN single point with density of states (7 atoms, 144 k-points, 1,152-point k-mesh for the density of states, spin-polarised): 23 s on 16 vCPUs (Intel Xeon).", "r²SCAN+SOC single point with density of states (7 atoms, 144 k-points, 1,152-point k-mesh for the density of states): 63 s on 16 vCPUs (AMD EPYC).", "Together these used 24 vCPU-hours."]}}